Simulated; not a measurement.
{"fragment": "AlH(CH3)2", "formula": "AlC2H7", "covered_by": "Co*, 16 in the cell, or 17.6 a nm²", "face": "CoAl(110)", "about": "Part of a network of reactions for the thermal atomic layer deposition of CoAl on itself. The slab was cut from the crystal at rev-vdW-DF2's lattice (a = 2.839 Å), and is 6.2 Å thick, with its lowest 50% of atoms held and Al and Co outermost. It's the face that NiAl and RhAl have lowest in rev-vdW-DF2, and its surface energy is 5% above that of CoAl's own lowest, (210), at the middle of the film's range of chemical potentials. In rev-vdW-DF2's tests of this slab with Cl, CO and an adatom, a finer k-mesh than the energies' moved an energy of adsorption by up to 0.02 eV (0.8%), a wider cell (where the site was the same) by 0.006 eV (0.3%), and more held layers by 0.04 eV (1.9%), where the percentages are of those energies' mean size. The clean slab has no moment in rev-vdW-DF2, but r²SCAN+rVV10 has a magnetic state that is 41 meV an atom lower, which isn't used.", "method": "Plane-wave PAW DFT in our DFT code. rev-vdW-DF2 made the structures and vibrations, from starts that learned potentials proposed, and r²SCAN+rVV10, optB88-vdW and RPBE are single points on those structures. optB88-vdW is close kin to rev-vdW-DF2, so their agreement shows little. RPBE has no dispersion, so it binds large fragments too weakly, to the slab and to each other. A star marks what is adsorbed. Energies are electronic, with no zero-point energy unless they say so. PET-MAD ran with D3 dispersion. The slab is Al32Co32, with its lowest 32 atoms held, in a cell of 0.91 nm² by 25 Å, with a dipole correction. Its k-mesh is 2×2 shifted for structures and 3×3 shifted for energies, which are extrapolated from a Gaussian smearing of 0.2 eV. Each energy had a search for lower electronic states. rev-vdW-DF2's also tested for a magnet, and the other methods have spin only where it found one. In a bond or a structure the slab's atoms are marked (s) and the layer's (l), and z is from the slab's highest atom under the layer alone. Atoms count as bonded within 1.22 times the sum of their covalent radii plus 0.1 Å, and hollows of different stacking aren't told apart. The layer serves as the surface. Its atoms stay near their places in the lowest arrangement found in which all touch the slab, and none of the slab's moves by over about 1.8 Å. Each energy is taken against that layer alone. Whatever the equation names is added to the whole layer. Whether such a layer would form, or last at a process's temperature, isn't tested here.", "the_layer_alone_in_rev-vdW-DF2": {"copies_by_their_bonds": {"Co to 2 Al and 2 Co": 16}, "contacts_of_bonding_length_between_copies": {"Co–Co": 32}}, "known_errors": ["Against 9 binding energies of H, O and small molecules on Ru, Rh and Ir, derived from measurements, the mean absolute error was 0.33 eV (29% of the mean size) in rev-vdW-DF2, 0.49 (43%) in r²SCAN+rVV10, 0.33 (29%) in optB88-vdW and 0.29 (25%) in RPBE. In rev-vdW-DF2, all of them were too strong. RPBE's error is mostly that of NH₃ and two alkanes, which it binds too weakly or not at all. In rev-vdW-DF2, 7 differences between them of over 0.2 eV (0.61 on average) were 25% off, and 100% had the right sign. So rev-vdW-DF2 missed our pass mark (0.2 eV and 25%, with differences under 50% off and 85% right in sign). Trends between faces are barely tested. No measured case had a halogen, a precursor or a large ligand, or was on Mo or a compound.", "In all 26 whole reactions that were checked against tabulated enthalpies (of metal halides, carbonyls and RuO₄), all four methods put the way from the gaseous precursor to the film too far uphill, by a mean 1.6 to 1.9 eV a molecule (47% to 57% of the mean size). Their spread doesn't show this error, and how it's shared among the steps is unknown.", "That check is of clean faces. Among spectators only two values were checked, water's binding among O on Ru and CO's barrier to burning among O on Rh (with 0.44 of a layer, against the measured 0.5), and the mean absolute error was 0.18 eV (20% of the mean size) in rev-vdW-DF2, 0.33 (37%) in r²SCAN+rVV10, 0.18 (21%) in optB88-vdW and 0.27 (30%) in RPBE. These are too few for a pass.", "A lower arrangement may exist. A fragment that is no step's reactant has seldom had such a start.", "Of 161 random states and tops on covered faces, a search twice as long from another seed found one lower by over 0.1 eV for 29 (18%), by 1.12 eV at most, and only a higher one for 25. It found one for 1 of the 2 that had none.", "In 14 random cases with no spin in the narrower cells, VASP's r²SCAN+rVV10 gave the saddles' heights over their two ends within 0.008 eV of this program's on average (1.0% of their mean size), and 0.04 eV at worst."], "search": "The learned potential PET-MAD relaxed 112 starts, and then 64 changes to the lowest. The starts brought the free molecule down onto the layer, and as that could bond its centre to the surface, 48 more were docked. Another learned potential relaxed the lowest again, with more starts. DFT relaxed 4 of the proposed structures.", "outcome": "No minimum was found in which it and the layer both stay whole. In rev-vdW-DF2 the lowest of the starts that broke gave Al(CH3)* + CH3* + H*.", "run_times": ["a search for a fragment's layers with the learned potential PET-MAD (85 atoms): 2,120 s on 16 vCPUs (AMD EPYC).", "anneals by molecular dynamics, and relaxations with a learned potential, and not DFT (80 atoms): 112 s on one shared H100.", "relaxations with a learned potential, and not DFT, 2 runs (80 to 90 atoms): 1 to 12 s each on one shared H100.", "rev-vdW-DF2 relaxation of a slab in our DFT code, 8 runs (80 to 90 atoms): 163 to 1,278 s each on 16 vCPUs (AMD EPYC, Intel Xeon).", "rev-vdW-DF2 single point on a slab in our DFT code, with a search for lower electronic states, 4 runs (80 atoms): 45 to 337 s each on 16 vCPUs (AMD EPYC).", "a search for a fragment's poses with the learned potential PET-MAD (90 atoms): 1,894 s on 16 vCPUs (Intel Xeon).", "r²SCAN+rVV10 single point on a slab in our DFT code, with a search for lower electronic states (80 atoms): 191 s on 16 vCPUs (Intel Xeon).", "optB88-vdW single point on a slab in our DFT code, with a search for lower electronic states (80 atoms): 712 s on 16 vCPUs (Intel Xeon).", "RPBE single point on a slab in our DFT code, with a search for lower electronic states (80 atoms): 169 s on 16 vCPUs (AMD EPYC)."]}